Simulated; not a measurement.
{"formula": "Fe2NiIr", "space_group": "Pmmm", "property": "Mössbauer parameters", "of": {"nucleus": "193Ir"}, "method": {"name": "r²SCAN", "program": "dft", "known_error": "These runs use the DFT code's usual PAW data, as the ground state did."}, "notes": ["The hyperfine field rests on the calculated magnetic order, leaves out its orbital and dipolar parts, which can be as large, and isn't given as a value. It has hardly been tested at this nucleus, and may be several times off.", "Spin–orbit coupling is left out, which can move the gradients at and beside Ir. In our tests it moved some heavy elements' by next to nothing, and Bi's in Bi₂Se₃ by over half.", "The gradients are those of the magnetic state, whose order, uneven filling of the orbitals or slight distortion can give a site a gradient or an asymmetry that the structure's symmetry forbids.", "The remaining notes are on the crystal's structure and ground state.", "r²SCAN puts the magnetic metals Cr, Fe and Co too low in energy beside many of their compounds, so one that has been made can seem unstable, most of all where that element is among its competing phases.", "r²SCAN can give a metal moments that are too large, or that the real one lacks, and can choose the wrong order."], "values": {"sites": {"Ir": {"isomer_shift_mm_per_s": 0.72, "quadrupole_splitting_mm_per_s": 2.72, "Vzz_1e21_V_per_m2": 17.4, "asymmetry": 0.28, "Vzz_axis": "along b", "contact_hyperfine_field_T": null}}}, "structure": {"cell": {"a": 2.767, "b": 3.39, "c": 5.351}, "sites": [["Fe", "2q", 0, 0, 0.2453], ["Ni", "1f", 0.5, 0.5, 0], ["Ir", "1h", 0.5, 0.5, 0.5]], "relaxed_in": "r²SCAN", "starting_structure": "a calculated one from the Alexandria database"}, "ground_state": {"method": "r²SCAN", "program": "dft", "energy_above_hull_meV_per_atom": 73, "magnetic_order": "antiferromagnetic"}, "notes_on_the_results": {"notes": ["The parameters are for atoms at rest. Velocities are for the γ ray of 73 keV. The splitting has the sign of eQVzz, for the ground level's tabulated quadrupole moment Q of +751 mb (Stone, IAEA, INDC(NDS)-0833, 2021).", "At Ir the calculation gives a contact hyperfine field of zero.", "By Löwdin's projections in the DFT code, Ir's d orbitals hold 8.15 electrons, and dxy + dx²−y² − (dxz + dyz)/2 − dz² is −0.01, with z along the axis of Vzz. These counts move charge from anions to cations, so they compare only between sites with like neighbours, and to about 0.03 electron. A positive imbalance makes Vzz more positive, but uneven p orbitals, which aren't counted, often outweigh it.", "The isomer shift is against Ir metal, from the density at the nucleus by a straight line that is fitted to the measured shifts of 7 sites. So few sites make the known error itself unsure, and five of them are complex ions, which we calculated in salts of our own choice."]}, "run_times": {"this_property": ["r²SCAN single point with electric field gradients (8 atoms, 3,960 k-points, spin-polarised): 2.1 min on 16 vCPUs (Intel Xeon).", "r²SCAN single point with electric field gradients on a coarser k-mesh as a check (8 atoms, 1,900 k-points, spin-polarised): 79 s on 16 vCPUs (Intel Xeon).", "r²SCAN single point (8 atoms, 2,048 k-points, spin-polarised): 68 s on 16 vCPUs (Intel Xeon).", "Together these used 73 vCPU-minutes."]}}